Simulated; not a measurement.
{"formula": "Rb2K3OsO6", "space_group": "C2/m", "property": "orbital make-up of the electronic states", "method": {"name": "r²SCAN, with Löwdin's projections of the states", "program": "our DFT code", "known_error": "In our tests on 61 crystals, our DFT code and VASP agreed within 0.05 eV on a centre and 1 point on a share nine times in ten, but another choice of orbitals often changes a share by 10 to 60% of itself, and typically moves a centre by 0.1 eV, or by 0.3 for an early metal's d and 0.7 for a metal's p."}, "notes": ["Our DFT code projects the states on free atoms' orbitals, made orthogonal by Löwdin's method, and our own script averages over energy, so counts and shares are approximate.", "A shell's centre is the mean energy of the middle 80% of its filled states, over all its element's atoms, and its marks are the means around their 10% and 90% points. Its count includes its share of the bonds, so a formally empty shell has one too.", "What a shell has below the lowest energy that is counted, as in the 2s bands of N, O and F, is left out, so its count can be short.", "Energies are from the valence-band top, and states are counted down to −12 eV, or −17 for Rb 4p and K 3p. A shell may have gaps between its marks, so its centre is a mean and needn't be a level. Weight in a distant band can pull a mark far out, and the centre too.", "The shares of the highest filled and the lowest empty state are means over any states that are degenerate with them. Those within 0.3 eV can differ, since a flatter band nearby can outweigh that state.", "The rest of the states lies in shells that aren't named, such as most elements' outer s, or in no orbital, as between the atoms. Most metals' empty p shells aren't projected on, so their neighbours' counts and shares take in part of that weight.", "These states are calculated without spin–orbit coupling, which would split Os 5d and Rb 4p.", "The remaining notes are on the crystal's structure and ground state.", "The magnetic orders were compared without spin–orbit coupling, which is strong on Os, and can change which is lowest.", "r²SCAN can choose the wrong magnetic order, or give one to a crystal that really has none."], "caution": "The crystal's structure or ground state is in some doubt; see the notes after the results.", "structure": {"cell": {"a": 6.572, "b": 11.328, "c": 6.14, "beta": 111.2}, "sites": [["Rb", "4g", 0, 0.1669, 0], ["K", "2c", 0, 0, 0.5], ["K", "4h", 0, 0.3381, 0.5], ["Os", "2b", 0, 0.5, 0], ["O", "4i", 0.3292, 0, 0.1847], ["O", "8j", 0.1842, 0.3797, 0.1982]], "relaxed_in": "r²SCAN", "starting_structure": "a calculated one from the Alexandria database"}, "values": {"filled_shells": {"Rb 4p": {"electrons_per_atom": 5.9, "centre_eV": -11.26, "lower_mark_eV": -11.5, "upper_mark_eV": -10.9}, "K 3p": {"electrons_per_atom": 5.9, "centre_eV": -14.32, "lower_mark_eV": -14.6, "upper_mark_eV": -14.0}, "Os 5d": {"electrons_per_atom": 4.9, "centre_eV": -6.11, "lower_mark_eV": -6.7, "upper_mark_eV": -3.1}, "O 2p": {"electrons_per_atom": 5.0, "centre_eV": -3.23, "lower_mark_eV": -6.2, "upper_mark_eV": -1.8}}, "shares_within_0.3_eV_of_the_valence_band_top_percent": {"O 2p": 52, "Os 5d": 41, "the rest": 7}, "shares_within_0.3_eV_of_the_conduction_band_bottom_percent": {"O 2p": 48, "Os 5d": 45, "the rest": 7}, "shares_of_the_highest_filled_state_percent": {"O 2p": 54, "Os 5d": 40, "the rest": 6}, "shares_of_the_lowest_empty_state_percent": {"Os 5d": 45, "O 2p": 45, "the rest": 9}}, "ground_state": {"method": "r²SCAN", "program": "our DFT code", "energy_above_hull_meV_per_atom": 12, "magnetic_order": "antiferromagnetic"}, "notes_on_the_results": {"notes": ["The highest energy at which Rb 4p holds most of the states is −10.90 eV, and the next band begins 3.90 eV above that. The highest energy at which K 3p holds most of the states is −13.80 eV, and the next band begins 2.25 eV above that.", "The remaining notes are on the crystal's structure and ground state.", "Without a U, the gap in r²SCAN of a compound with moments on an open d shell can be several times too narrow."]}, "run_times": {"this_property": ["Our DFT code, r²SCAN single point with density of states (24 atoms, 75 k-points, 500-point k-mesh for the density of states, spin-polarised): 3.0 min on 16 vCPUs (Intel Xeon)."]}}